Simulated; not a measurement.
{"series": "The residual resistivity of Rh (fcc) with F on sites of Rh", "what_changes": "their number", "about": "These values are gathered from the members' own records, and the series may have further members that aren't given here. A pair of members is compared in the methods that have both. The methods disagree on it if two put it in opposite orders, each by more than any stated margin, and it's otherwise too close to tell if one is within that margin. Signs are counted likewise. A percentage is null where the mean size is within the margin. Agreement between methods doesn't show that they're right.", "quantities": [{"quantity": "the residual resistivity, in µΩ·cm", "methods_and_checks": ["The Kubo–Greenwood formula on plane-wave DFT in VASP, with our own extrapolation from an added scattering rate η to none, in three random supercells of about 200 sites, with their atoms at rest after relaxations by a learned potential and then PBEsol. The cells' scatter leaves a value unsure by several per cent or more, in all the methods alike, so close members' order is unsure. We didn't calculate whether a crystal would hold so much disorder. We compared about 680 of our results with about 3 defects for each 100 sites, in PBEsol, with the dilute limit by another method and program, which they needn't match exactly. In hosts with ample carriers, about 530 defects with no spin gave a median of 0.99 times that limit, with four fifths between 0.78 and 1.22 times, and all between 0.3 and 2.5. Another 70 weak scatterers, whose limit is under 5 µΩ·cm, gave 0.8 to 2.3 times, and 34 that were run with spin 0.2 to 1.9. In semimetals and other hosts with few carriers, 46 gave 0.1 to 3.3 times. That leaves out the cases that we call unresolved and ten whose guests lay in another place, and no larger amount was compared. The functionals share these errors, so their spread is no bound on them. This method narrowly passed its lab check on crystals. r²SCAN (or PBEsol, for three with moments) was off by a factor of 1.32 on average, where our limit for passing is 1.35, against the measured residual resistivities of 21 crystals with 2 to 26% of vacancies or solutes. It gave 0.6 to 1.3 times the measured value, but 3.5 times for one nitride whose perfect crystal is unstable. It put in the right order all ten pairs that differ only in amount, and whose measured values differ by over 20%. None had interstitials or exchanged atoms, and none was of NiAl, TiN, Ru, Mo, Rh or Ir."], "members": [{"member": "2.9 for each 100 of all its sites", "note": "In the relaxation up to 3 of a cell's atoms on sites moved by over 0.6 Å, so many of its defects may have changed their form, and the name says only how they began.", "r²SCAN": 10.7, "PBEsol": 10.8, "LDA": 10.8}, {"member": "5.8 for each 100 of all its sites", "note": "In the relaxation up to 8 of a cell's atoms on sites moved by over 0.6 Å, so many of its defects may have changed their form, and the name says only how they began.", "r²SCAN": 21.7, "PBEsol": 21.5, "LDA": 21.4}, {"member": "12.0 for each 100 of all its sites", "note": "In the relaxation up to 10% of a cell's atoms on sites moved by over 0.6 Å, so the lattice has partly rebuilt itself, and the name says only how it began.", "r²SCAN": 43.8, "PBEsol": 42.3, "LDA": 42.1}], "agreement": {"margin": 2.0, "all methods": {"on_each_member's_sign": {"agree": 3, "disagree": 0}, "on_each_pair's_order": {"agree": 3, "disagree": 0}}, "PBEsol against r²SCAN": {"on_each_member's_sign": {"agree": 3, "disagree": 0}, "on_each_pair's_order": {"agree": 3, "disagree": 0}, "mean_difference": -0.533, "mean_absolute_difference_as_percent_of_the_mean_size": 2.4, "mean_absolute_difference_in_changes_between_members_as_percent_of_their_mean_size": 4.8}, "LDA against r²SCAN": {"on_each_member's_sign": {"agree": 3, "disagree": 0}, "on_each_pair's_order": {"agree": 3, "disagree": 0}, "mean_difference": -0.633, "mean_absolute_difference_as_percent_of_the_mean_size": 2.8, "mean_absolute_difference_in_changes_between_members_as_percent_of_their_mean_size": 5.4}}}]}